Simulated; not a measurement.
{"formula": "CeBS3", "space_group": "Pna2_1", "property": "refractive index and optical absorption", "method": {"name": "r²SCAN by independent particles, moved to HSE06's gap, without excitons, local fields, phonons or spin–orbit coupling", "program": "dft", "known_error": "We have no test on magnets, and in our tests on 54 other crystals with direct gaps over 1.2 eV, it missed the refractive index measured below the gap by 3% on average."}, "notes": ["Spin–orbit coupling, which is left out, splits a partly filled f shell, and may change the gap and this spectrum markedly.", "The onsets share the error of HSE06's gap. We have no test on such magnets, and in our tests on 44 magnetic insulators of 3d metals HSE06 missed the measured gap by 0.7 eV on average.", "The remaining notes are on the crystal's structure and ground state.", "r²SCAN leaves the 4f electron of trivalent Ce at the Fermi level, which can make an insulator a metal. A partly filled 4f shell has several states in r²SCAN, and a calculation can end in one that is up to 0.1 eV per atom above the lowest.", "r²SCAN can choose the wrong magnetic order, or give one to a crystal that really has none."], "caution": "Some of these results are doubtful; see the notes after them.", "values": {"refractive_index_at_long_wavelengths": 2.25, "electronic_permittivity": 5.06, "refractive_index_at_589_nm": 2.32, "refractive_index_at_589_nm_by_polarisation": {"along a": 2.27, "along b": 2.34, "along c": 2.33}, "birefringence_at_long_wavelengths": 0.069, "birefringence_at_589_nm": 0.072, "abbe_number": 25, "onset_of_direct_absorption_at_1_per_μm_eV": 3.34, "onset_above_band_gap_eV": 0.01, "onset_of_direct_absorption_at_10_per_μm_eV": 4.99, "direct_absorption_at_589_nm_per_μm": 0, "efficiency_of_an_ideal_solar_cell_0.5_μm_thick_by_direct_absorption_percent": 1.2}, "structure": {"cell": {"a": 7.687, "b": 6.023, "c": 8.979}, "sites": [["Ce", "4a", 0.115, 0.0733, 0], ["B", "4a", 0.147, 0.5953, 0.1711], ["S", "4a", 0.0023, 0.5941, 0.0132], ["S", "4a", 0.2029, 0.8658, 0.7024], ["S", "4a", 0.1721, 0.835, 0.2931]], "relaxed_in": "r²SCAN", "starting_structure": "a measured one from the Crystallography Open Database"}, "ground_state": {"method": "r²SCAN", "program": "dft", "energy_above_hull_meV_per_atom": 0, "magnetic_order": "ferromagnetic"}, "notes_on_the_results": {"notes": ["Every transition is moved up by 2.41 eV, which makes the least direct gap 3.34 eV, as in HSE06. That is also its band gap.", "The transition across r²SCAN's least direct gap, at Γ, is forbidden or nearly so: its Kane energy 2|p|²/m is under 0.01 eV. The first transition at that point whose mean Kane energy is 1 eV or more lies 2.75 eV higher.", "Up to 10 eV, the mean ε₂, smoothed, has peaks of 0.48 at 3.4 eV and 7.9 at 7.5 eV.", "The shift exceeds the gap that it corrects, so the strength of the absorption near the edge is uncertain. Where that absorption is strong, the index is uncertain too, even at long wavelengths. In a magnet one shift for all transitions is crude, and those within an ion's own shell, which colour many such crystals, are missing. r²SCAN misplaces the f levels of Ce, so the transitions from or to them are unreliable.", "The remaining notes are on the crystal's structure and ground state.", "Beside the open 4f shell of trivalent Ce, the gap in r²SCAN usually opens at the 4f levels, and one of this size was typically a third of HSE06's in our tests."]}, "run_times": {"this_property": ["HSE06 single point with band energies (20 atoms, 24 k-points, bands at 6 k-points, spin-polarised): 29 min on 16 vCPUs (AMD EPYC).", "r²SCAN single point with independent-particle optics, 2 runs (20 atoms, 128 k-points, spin-polarised): 7.8 min (1 k-point for the optics, 77 empty bands) and 22 min (128 empty bands) on 16 vCPUs (AMD EPYC).", "Together these used 16 vCPU-hours."]}}